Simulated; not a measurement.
{"formula": "InSn", "space_group": "P4/mmm", "property": "plasma frequency and Fermi velocity", "method": {"name": "r²SCAN", "program": "The DFT code and BoltzTraP2 26.3.1", "known_error": "In our tests on 28 metals, its plasma frequencies missed the measured ones by 13% in the median and were mostly too high, most of all in the magnets Fe and FeSn, at 1.7 and 2.6 times the measured."}, "notes": ["BoltzTraP2 interpolated the bands from 2160 irreducible k-points. The sums over the Fermi surface are at 300 K, without spin–orbit coupling. The plasma frequency is Drude's, unscreened. All electrons are taken to have one mean free path λ, which isn't calculated. Correlations that make electrons heavier are left out.", "The remaining notes are on the crystal's structure and ground state.", "r²SCAN puts grey tin, the reference for Sn, about 0.1 eV per atom too far below white tin, the metal (against the real difference in Mehl et al., arXiv:2010.07168). So a metal's formation energy can be about 0.1 eV too high for each Sn atom, as our fit to measured intermetallics also finds, with a wide scatter. That changes its energy above the hull only where elemental Sn is a competing phase."], "structure": {"cell": {"a": 3.172, "c": 5.377}, "sites": [["In", "1a", 0, 0, 0], ["Sn", "1d", 0.5, 0.5, 0.5]], "relaxed_in": "r²SCAN", "starting_structure": "a calculated one from the Alexandria database"}, "values": {"plasma_frequency_eV": 9.67, "rms_fermi_velocity_1e5_m_per_s": 14.0, "resistivity_times_mean_free_path_1e-16_ohm_m2": 7.72, "lowest_plasma_frequency_eV": 8.99, "highest_plasma_frequency_eV": 9.99, "resistivity_times_mean_free_path_along_best_axis_1e-16_ohm_m2": 7.35, "resistivity_times_mean_free_path_along_worst_axis_1e-16_ohm_m2": 8.57}, "ground_state": {"method": "r²SCAN", "program": "dft", "energy_above_hull_meV_per_atom": 121, "magnetic_order": "none"}, "notes_on_the_results": {"notes": ["The plasma frequency is 9.99 eV in the ab plane and 8.99 along c, with a root mean square of 9.67. On their own k-mesh, these sums have 0.49 states per eV and atom at the Fermi level.", "The resistivity times λ is 7.35 × 10⁻¹⁶ Ω m² in the ab plane and 8.57 along c, with a harmonic mean of 7.72."]}, "run_times": {"this_property": ["r²SCAN single point with band energies, 7 runs (2 atoms, 720 k-points): from 7 s (bands at 147 k-points) to 22 s (bands at 2,160 k-points) on 4 vCPUs (Intel Xeon), summing to 74 s.", "BoltzTraP2, band interpolation and Boltzmann transport, 4 runs (2 atoms, 4 bands): from 14 s (845 irreducible k-points) to 53 s (2,160 irreducible k-points) on 4 vCPUs (AMD EPYC), summing to 1.7 min.", "Together these used 12 vCPU-minutes."]}}